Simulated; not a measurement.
{"formula": "Fe2VO4", "space_group": "C2/m", "property": "orbital make-up of the electronic states", "method": {"name": "r²SCAN+U (U = 2.5 eV on Fe and 1 eV on V), with Löwdin's projections of the states", "program": "our DFT code", "known_error": "In our tests on eleven compounds of Cr to Ni, VASP's U, which acts on other orbitals than our DFT code's, gave the d states 1 to 9 points more of the valence edge, in one made the lowest empty state another band's, and moved the d states' centre up by up to 0.4 eV and the anion's p down by up to 0.6 in the five where those were compared, while another choice of orbitals often changes a share by 10 to 60% of itself."}, "notes": ["Our DFT code projects the states on free atoms' orbitals, made orthogonal by Löwdin's method, and our own script averages over energy, so counts and shares are approximate.", "A shell's centre is the mean energy of the middle 80% of its filled states, over all its element's atoms, and its marks are the means around their 10% and 90% points. Its count includes its share of the bonds, so a formally empty shell has one too.", "What a shell has below the lowest energy that is counted, as in the 2s bands of N, O and F, is left out, so its count can be short.", "Energies are from the valence-band top, and states are counted down to −12 eV. A shell may have gaps between its marks, so its centre is a mean and needn't be a level. Weight in a distant band can pull a mark far out, and the centre too.", "The U lowers the filled states of the shell that it acts on and raises the empty ones, so these figures depend on its size.", "The shares of the highest filled and the lowest empty state are means over any states that are degenerate with them. Those within 0.3 eV can differ, since a flatter band nearby can outweigh that state.", "The rest of the states lies in shells that aren't named, such as most elements' outer s, or in no orbital, as between the atoms. Most metals' empty p shells aren't projected on, so their neighbours' counts and shares take in part of that weight.", "The remaining notes are on the crystal's structure and ground state.", "In our tests on oxides, the gap in r²SCAN with a U missed measured ones by 0.5 eV on average, and was about as often too wide as too narrow.", "r²SCAN+U can choose the wrong magnetic order, or give one to a crystal that really has none.", "With a U, an order of the d orbitals can distort a crystal far more than it really does."], "caution": "The crystal's structure or ground state is in some doubt; see the notes after the results.", "structure": {"cell": {"a": 10.374, "b": 5.963, "c": 5.896, "beta": 124.36}, "sites": [["Fe", "2a", 0, 0, 0], ["Fe", "2c", 0, 0, 0.5], ["Fe", "4i", 0.3829, 0, 0.6314], ["V", "4e", 0.25, 0.25, 0], ["O", "4i", 0.2514, 0, 0.2387], ["O", "4i", 0.252, 0, 0.7732], ["O", "8j", 0.0146, 0.246, 0.7644]], "relaxed_in": "r²SCAN+U (U = 2.5 eV on Fe and 1 eV on V)", "starting_structure": "a calculated one from the Materials Project"}, "values": {"filled_shells": {"Fe 3d": {"electrons_per_atom": 6.0, "centre_eV": -5.03, "lower_mark_eV": -7.9, "upper_mark_eV": -1.0}, "V 3d": {"electrons_per_atom": 3.1, "centre_eV": -2.73, "lower_mark_eV": -6.5, "upper_mark_eV": -0.4}, "O 2p": {"electrons_per_atom": 5.1, "centre_eV": -4.68, "lower_mark_eV": -7.0, "upper_mark_eV": -2.5}}, "shares_within_0.3_eV_of_the_valence_band_top_percent": {"Fe 3d": 88, "O 2p": 10, "V 3d": 1, "the rest": 1}, "shares_within_0.3_eV_of_the_conduction_band_bottom_percent": {"V 3d": 59, "Fe 3d": 32, "O 2p": 7, "the rest": 2}, "shares_of_the_highest_filled_state_percent": {"Fe 3d": 82, "O 2p": 17, "the rest": 1}, "shares_of_the_lowest_empty_state_percent": {"V 3d": 53, "Fe 3d": 36, "O 2p": 7, "the rest": 5}, "other_spins_edge_below_the_valence_band_top_eV": 0.31, "other_spins_edge_above_the_conduction_band_bottom_eV": 0.98, "top_and_bottom_have_opposite_spins": true}, "ground_state": {"method": "r²SCAN+U", "program": "our DFT code", "energy_above_hull_meV_per_atom": 7, "magnetic_order": "ferrimagnetic"}, "notes_on_the_results": {"notes": ["The remaining notes are on the crystal's structure and ground state.", "The crystal's structure is within 0.1 Å of space group Imma.", "The crystal's relaxation began in space group Imma with 14 atoms in the primitive cell, and didn't keep that symmetry.", "The electrons with a U may settle in several states, and this is the lowest that a search found in this cell."]}, "run_times": {"this_property": ["Our DFT code, r²SCAN+U single point with density of states (14 atoms, 294 k-points, 2,028-point k-mesh for the density of states, spin-polarised): 91 s on 16 vCPUs (AMD EPYC)."]}}